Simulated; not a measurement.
{"material": "amorphous La₀.₇Ti₀.₃O₁N₀.₄₃ on GaN", "family": "amorphous insulators on GaN and silicon carbide", "design": {"channel": "GaN", "host": "La", "guest": "Ti", "share": 0.3, "nitrogen": 0.3}, "what": "one periodic stack of amorphous La₀.₇Ti₀.₃O₁N₀.₄₃ and GaN(0001), with two interfaces", "formula": "Ga120La28Ti12H18N140O45", "method": "Quenched from the melt with the learned potential PET-MAD, and partly relaxed in r²SCAN with the channel's inner planes held. The barriers use this stack's line-up, HSE06 edges for the channel, and dielectric-dependent PBE0 edges for the vibrating glass. The channel is two mirrored halves, whose backs are capped with hydrogen and face each other across a gap.", "check_against_measurements": {"summary": "Barriers for holes were compared with 18 photoemission values from three groups, mostly of simple oxides on GaN. A change of insulator within one group's values was 0.63 eV off, against 1.03 eV for predicting no change, but among the metal oxides alone it was hardly better than predicting no change. Barriers for electrons failed the same check (1.6 eV off, no better than no change), and oxynitrides, the interface's own dipole and the other properties are unchecked.", "properties": {"barrier for holes": {"bar": "missed, with an error in a change of 0.63 eV, where 0.5 was allowed and predicting no change gives 1.03", "least_change_taken_as_resolved": "0.65 eV"}}, "failed": {"barrier for electrons": "an error in a change of 1.63 eV, against a bar of 0.50 and 1.60 for predicting no change"}}, "known_limit": "Against 12 measured cases on GaN and SiC, ten of this method's conduction edges were within about 0.8 eV, as often high as low. MgO's was about 3 eV too low, and that of an oxide of Al and Ti 1.5 eV too high. So a change in the barrier for electrons between insulators was no better than predicting none.", "caveats": ["By our own rule, a cell is partly crystallised if its cations' strongest Bragg peak is over half a perfect crystal's. Glassy ones have 0.15 to 0.4 of it, and some lie between.", "The hybrid's gaps of these glasses can miss those of real films by about 2 eV either way. Silica's is 9.9 eV against a measured 8.9 (Afanas'ev and Stesmans, 2000), and MgO's barriers on GaN are 2.3 eV for holes and 0.1 for electrons, against a measured 1.2 and 2.8 (Supardan and colleagues, 2019)."], "against_photoemission": "This very pair wasn't compared. In the check's La₂O₃ on GaN, the barrier for holes is 0.97 eV below one group's measured value. Nitrogen moves the valence edge, and this design may miss by another amount.", "quench_ps": 13.8, "partly_crystallised": false, "strongest_bragg_peak_of_the_cations": 0.221, "barriers_ev": {"electrons": 1.239, "holes": -0.788}, "r2scan_gap_at_one_k_point_ev": 1.036, "largest_force_left_ev_angstrom": 0.157, "structure_from_learned_potential": {"lattice_angstrom": [[9.567, 5.524, 0.0], [-9.567, 5.524, 0.0], [0.0, 0.0, 46.782]], "sites_fractional": [["Ga", 0.9735, 0.4782, 0.6007], ["Ga", 0.1719, 0.8303, 0.5926], ["Ga", 0.0073, 0.0051, 0.5907], ["Ga", 0.1595, 0.3318, 0.605], ["Ga", 0.3361, 0.6744, 0.6044], ["Ga", 0.3415, 0.1605, 0.6037], ["Ga", 0.5023, 0.5026, 0.6025], ["Ga", 0.6664, 0.8506, 0.5998], ["Ga", 0.5222, 0.9988, 0.6006], ["Ga", 0.6909, 0.3451, 0.6013], ["Ga", 0.8269, 0.6719, 0.5968], ["Ga", 0.8179, 0.1526, 0.6011], ["N", 0.1553, 0.6528, 0.5888], ["N", 0.3434, 0.9963, 0.587], ["N", 0.1774, 0.1715, 0.5878], ["N", 0.33, 0.4991, 0.5899], ["N", 0.4943, 0.8273, 0.5841], ["N", 0.5081, 0.3347, 0.5898], ["N", 0.6604, 0.6752, 0.5866], ["N", 0.8405, 0.0006, 0.5838], ["N", 0.667, 0.1734, 0.5846], ["N", 0.834, 0.5127, 0.5829], ["N", 0.0054, 0.8357, 0.5854], ["N", 0.9918, 0.3222, 0.5872], ["Ga", 0.1656, 0.6617, 0.5446], ["Ga", 0.3376, 0.0023, 0.5442], ["Ga", 0.1715, 0.1714, 0.5443], ["Ga", 0.3332, 0.5004, 0.5465], ["Ga", 0.4984, 0.8322, 0.5437], ["Ga", 0.5027, 0.3344, 0.5461], ["Ga", 0.6639, 0.6675, 0.5445], ["Ga", 0.8316, 0.0001, 0.5425], ["Ga", 0.6667, 0.1679, 0.5438], ["Ga", 0.8331, 0.5003, 0.5428], ["Ga", 0.9992, 0.8316, 0.5421], ["Ga", 0.9991, 0.331, 0.5452], ["N", 0.0, 0.5, 0.5306], ["N", 0.1667, 0.8333, 0.5306], ["N", 0.0, 0.0, 0.5306], ["N", 0.1667, 0.3333, 0.5306], ["N", 0.3333, 0.6667, 0.5306], ["N", 0.3333, 0.1667, 0.5306], ["N", 0.5, 0.5, 0.5306], ["N", 0.6667, 0.8333, 0.5306], ["N", 0.5, 0.0, 0.5306], ["N", 0.6667, 0.3333, 0.5306], ["N", 0.8333, 0.6667, 0.5306], ["N", 0.8333, 0.1667, 0.5306], ["Ga", 0.0, 0.5, 0.4887], ["Ga", 0.1667, 0.8333, 0.4887], ["Ga", 0.0, 0.0, 0.4887], ["Ga", 0.1667, 0.3333, 0.4887], ["Ga", 0.3333, 0.6667, 0.4887], ["Ga", 0.3333, 0.1667, 0.4887], ["Ga", 0.5, 0.5, 0.4887], ["Ga", 0.6667, 0.8333, 0.4887], ["Ga", 0.5, 0.0, 0.4887], ["Ga", 0.6667, 0.3333, 0.4887], ["Ga", 0.8333, 0.6667, 0.4887], ["Ga", 0.8333, 0.1667, 0.4887], ["N", 0.1667, 0.6667, 0.475], ["N", 0.3333, 1.0, 0.475], ["N", 0.1667, 0.1667, 0.475], ["N", 0.3333, 0.5, 0.475], ["N", 0.5, 0.8333, 0.475], ["N", 0.5, 0.3333, 0.475], ["N", 0.6667, 0.6667, 0.475], ["N", 0.8333, 1.0, 0.475], ["N", 0.6667, 0.1667, 0.475], ["N", 0.8333, 0.5, 0.475], ["N", 0.0, 0.8333, 0.475], ["N", 1.0, 0.3333, 0.475], ["Ga", 0.1667, 0.6667, 0.4332], ["Ga", 0.3333, 1.0, 0.4332], ["Ga", 0.1667, 0.1667, 0.4332], ["Ga", 0.3333, 0.5, 0.4332], ["Ga", 0.5, 0.8333, 0.4332], ["Ga", 0.5, 0.3333, 0.4332], ["Ga", 0.6667, 0.6667, 0.4332], ["Ga", 0.8333, 1.0, 0.4332], ["Ga", 0.6667, 0.1667, 0.4332], ["Ga", 0.8333, 0.5, 0.4332], ["Ga", 0.0, 0.8333, 0.4332], ["Ga", 1.0, 0.3333, 0.4332], ["N", 0.0, 0.5, 0.4195], ["N", 0.1667, 0.8333, 0.4195], ["N", 0.0, 0.0, 0.4195], ["N", 0.1667, 0.3333, 0.4195], ["N", 0.3333, 0.6667, 0.4195], ["N", 0.3333, 0.1667, 0.4195], ["N", 0.5, 0.5, 0.4195], ["N", 0.6667, 0.8333, 0.4195], ["N", 0.5, 0.0, 0.4195], ["N", 0.6667, 0.3333, 0.4195], ["N", 0.8333, 0.6667, 0.4195], ["N", 0.8333, 0.1667, 0.4195], ["Ga", 0.0, 0.5, 0.3777], ["Ga", 0.1667, 0.8333, 0.3777], ["Ga", 0.0, 0.0, 0.3777], ["Ga", 0.1667, 0.3333, 0.3777], ["Ga", 0.3333, 0.6667, 0.3777], ["Ga", 0.3333, 0.1667, 0.3777], ["Ga", 0.5, 0.5, 0.3777], ["Ga", 0.6667, 0.8333, 0.3777], ["Ga", 0.5, 0.0, 0.3777], ["Ga", 0.6667, 0.3333, 0.3777], ["Ga", 0.8333, 0.6667, 0.3777], ["Ga", 0.8333, 0.1667, 0.3777], ["N", 0.1667, 0.6667, 0.364], ["N", 0.3333, 1.0, 0.364], ["N", 0.1667, 0.1667, 0.364], ["N", 0.3333, 0.5, 0.364], ["N", 0.5, 0.8333, 0.364], ["N", 0.5, 0.3333, 0.364], ["N", 0.6667, 0.6667, 0.364], ["N", 0.8333, 1.0, 0.364], ["N", 0.6667, 0.1667, 0.364], ["N", 0.8333, 0.5, 0.364], ["N", 0.0, 0.8333, 0.364], ["N", 1.0, 0.3333, 0.364], ["H", 0.3333, 1.0, 0.3422], ["H", 0.1667, 0.1667, 0.3422], ["H", 0.3333, 0.5, 0.3422], ["H", 0.5, 0.8333, 0.3422], ["H", 0.6667, 0.6667, 0.3422], ["H", 0.6667, 0.1667, 0.3422], ["H", 0.8333, 0.5, 0.3422], ["H", 0.0, 0.8333, 0.3422], ["H", 1.0, 0.3333, 0.3422], ["Ga", 0.9994, 0.5019, 0.9986], ["Ga", 0.1643, 0.8308, 0.9981], ["Ga", 0.997, 0.9989, 0.0001], ["Ga", 0.1671, 0.3385, 0.9997], ["Ga", 0.3287, 0.6642, 0.0013], ["Ga", 0.3321, 0.1681, 0.0078], ["Ga", 0.4946, 0.4981, 0.9989], ["Ga", 0.6644, 0.8286, 0.0102], ["Ga", 0.5037, 0.0001, 0.0026], ["Ga", 0.6652, 0.3362, 0.9968], ["Ga", 0.8285, 0.6665, 0.9958], ["Ga", 0.8337, 0.1703, 0.9983], ["N", 0.1649, 0.6679, 0.014], ["N", 0.3317, 0.9991, 0.0133], ["N", 0.1635, 0.1675, 0.0137], ["N", 0.3315, 0.4994, 0.0144], ["N", 0.4961, 0.8285, 0.0156], ["N", 0.4995, 0.3346, 0.0141], ["N", 0.6629, 0.6606, 0.0147], ["N", 0.831, 0.0006, 0.014], ["N", 0.6687, 0.1716, 0.0133], ["N", 0.8323, 0.5027, 0.0122], ["N", 0.9976, 0.8327, 0.0121], ["N", 0.9996, 0.3352, 0.0134], ["Ga", 0.1655, 0.6661, 0.0555], ["Ga", 0.3323, 0.9978, 0.0563], ["Ga", 0.1648, 0.1673, 0.0564], ["Ga", 0.3334, 0.4998, 0.0557], ["Ga", 0.4973, 0.8321, 0.0575], ["Ga", 0.5028, 0.3355, 0.0561], ["Ga", 0.6669, 0.6629, 0.0565], ["Ga", 0.8354, 0.0029, 0.0566], ["Ga", 0.6684, 0.1692, 0.0551], ["Ga", 0.8337, 0.5006, 0.0542], ["Ga", 0.9991, 0.8319, 0.0545], ["Ga", 0.0001, 0.3346, 0.0551], ["N", 0.0, 0.5, 0.0692], ["N", 0.1667, 0.8333, 0.0692], ["N", 0.0, 0.0, 0.0692], ["N", 0.1667, 0.3333, 0.0692], ["N", 0.3333, 0.6667, 0.0692], ["N", 0.3333, 0.1667, 0.0692], ["N", 0.5, 0.5, 0.0692], ["N", 0.6667, 0.8333, 0.0692], ["N", 0.5, 0.0, 0.0692], ["N", 0.6667, 0.3333, 0.0692], ["N", 0.8333, 0.6667, 0.0692], ["N", 0.8333, 0.1667, 0.0692], ["Ga", 0.0, 0.5, 0.111], ["Ga", 0.1667, 0.8333, 0.111], ["Ga", 0.0, 0.0, 0.111], ["Ga", 0.1667, 0.3333, 0.111], ["Ga", 0.3333, 0.6667, 0.111], ["Ga", 0.3333, 0.1667, 0.111], ["Ga", 0.5, 0.5, 0.111], ["Ga", 0.6667, 0.8333, 0.111], ["Ga", 0.5, 0.0, 0.111], ["Ga", 0.6667, 0.3333, 0.111], ["Ga", 0.8333, 0.6667, 0.111], ["Ga", 0.8333, 0.1667, 0.111], ["N", 0.1667, 0.6667, 0.1247], ["N", 0.3333, 1.0, 0.1247], ["N", 0.1667, 0.1667, 0.1247], ["N", 0.3333, 0.5, 0.1247], ["N", 0.5, 0.8333, 0.1247], ["N", 0.5, 0.3333, 0.1247], ["N", 0.6667, 0.6667, 0.1247], ["N", 0.8333, 1.0, 0.1247], ["N", 0.6667, 0.1667, 0.1247], ["N", 0.8333, 0.5, 0.1247], ["N", 0.0, 0.8333, 0.1247], ["N", 1.0, 0.3333, 0.1247], ["Ga", 0.1667, 0.6667, 0.1666], ["Ga", 0.3333, 1.0, 0.1666], ["Ga", 0.1667, 0.1667, 0.1666], ["Ga", 0.3333, 0.5, 0.1666], ["Ga", 0.5, 0.8333, 0.1666], ["Ga", 0.5, 0.3333, 0.1666], ["Ga", 0.6667, 0.6667, 0.1666], ["Ga", 0.8333, 1.0, 0.1666], ["Ga", 0.6667, 0.1667, 0.1666], ["Ga", 0.8333, 0.5, 0.1666], ["Ga", 0.0, 0.8333, 0.1666], ["Ga", 1.0, 0.3333, 0.1666], ["N", 0.0, 0.5, 0.1802], ["N", 0.1667, 0.8333, 0.1802], ["N", 0.0, 0.0, 0.1802], ["N", 0.1667, 0.3333, 0.1802], ["N", 0.3333, 0.6667, 0.1802], ["N", 0.3333, 0.1667, 0.1802], ["N", 0.5, 0.5, 0.1802], ["N", 0.6667, 0.8333, 0.1802], ["N", 0.5, 0.0, 0.1802], ["N", 0.6667, 0.3333, 0.1802], ["N", 0.8333, 0.6667, 0.1802], ["N", 0.8333, 0.1667, 0.1802], ["Ga", 0.0, 0.5, 0.2221], ["Ga", 0.1667, 0.8333, 0.2221], ["Ga", 0.0, 0.0, 0.2221], ["Ga", 0.1667, 0.3333, 0.2221], ["Ga", 0.3333, 0.6667, 0.2221], ["Ga", 0.3333, 0.1667, 0.2221], ["Ga", 0.5, 0.5, 0.2221], ["Ga", 0.6667, 0.8333, 0.2221], ["Ga", 0.5, 0.0, 0.2221], ["Ga", 0.6667, 0.3333, 0.2221], ["Ga", 0.8333, 0.6667, 0.2221], ["Ga", 0.8333, 0.1667, 0.2221], ["N", 0.1667, 0.6667, 0.2358], ["N", 0.3333, 1.0, 0.2358], ["N", 0.1667, 0.1667, 0.2358], ["N", 0.3333, 0.5, 0.2358], ["N", 0.5, 0.8333, 0.2358], ["N", 0.5, 0.3333, 0.2358], ["N", 0.6667, 0.6667, 0.2358], ["N", 0.8333, 1.0, 0.2358], ["N", 0.6667, 0.1667, 0.2358], ["N", 0.8333, 0.5, 0.2358], ["N", 0.0, 0.8333, 0.2358], ["N", 1.0, 0.3333, 0.2358], ["H", 0.3333, 1.0, 0.2576], ["H", 0.1667, 0.1667, 0.2576], ["H", 0.3333, 0.5, 0.2576], ["H", 0.5, 0.8333, 0.2576], ["H", 0.6667, 0.6667, 0.2576], ["H", 0.6667, 0.1667, 0.2576], ["H", 0.8333, 0.5, 0.2576], ["H", 0.0, 0.8333, 0.2576], ["H", 1.0, 0.3333, 0.2576], ["O", 0.5493, 0.6698, 0.6878], ["O", 0.6256, 0.428, 0.8001], ["N", 0.9487, 0.873, 0.8797], ["La", 0.133, 0.1153, 0.6655], ["O", 0.4819, 0.4525, 0.8482], ["O", 0.4961, 0.9461, 0.8266], ["La", 0.7486, 0.4379, 0.7302], ["O", 0.2519, 0.4905, 0.9039], ["O", 0.0391, 0.6614, 0.9089], ["La", 0.6566, 0.9183, 0.9385], ["Ti", 0.3698, 0.0099, 0.8303], ["La", 0.5385, 0.6975, 0.7403], ["O", 0.3304, 0.2932, 0.6893], ["O", 0.3266, 0.7906, 0.9121], ["La", 0.6908, 0.9969, 0.7925], ["O", 0.827, 0.2602, 0.7194], ["O", 0.7412, 0.6752, 0.7457], ["O", 0.0145, 0.5112, 0.9588], ["O", 0.9308, 0.1728, 0.7737], ["La", 0.3175, 0.9031, 0.6674], ["O", 0.9209, 0.5659, 0.7621], ["O", 0.8225, 0.6967, 0.6355], ["N", 0.6525, 0.3512, 0.9569], ["O", 0.7503, 0.9358, 0.8949], ["N", 0.8563, 0.1669, 0.9584], ["Ti", 0.3535, 0.6775, 0.8873], ["La", 0.0581, 0.7416, 0.8569], ["N", 0.48, 0.4921, 0.9587], ["La", 0.3238, 0.2095, 0.8772], ["O", 0.5665, 0.6555, 0.7988], ["N", 0.7252, 0.959, 0.7331], ["N", 0.0729, 0.5288, 0.6874], ["O", 0.179, 0.5656, 0.7766], ["O", 0.2527, 0.894, 0.7464], ["Ti", 0.6875, 0.6506, 0.6657], ["N", 0.2093, 0.831, 0.8123], ["La", 0.337, 0.6983, 0.8109], ["Ti", 0.3599, 0.534, 0.9393], ["La", 0.9684, 0.6356, 0.6607], ["La", 0.9971, 0.8477, 0.9285], ["N", 0.7943, 0.677, 0.9566], ["N", 0.1734, 0.8223, 0.9578], ["N", 0.8342, 0.3936, 0.6339], ["O", 0.3334, 0.3632, 0.7891], ["O", 0.5113, 0.9673, 0.9652], ["N", 0.1254, 0.3095, 0.645], ["Ti", 0.649, 0.5087, 0.941], ["Ti", 0.5241, 0.2451, 0.7814], ["O", 0.2604, 0.9745, 0.8626], ["O", 0.805, 0.8511, 0.6766], ["La", 0.9211, 0.8678, 0.7181], ["O", 0.2508, 0.102, 0.9189], ["O", 0.1225, 0.1737, 0.8576], ["O", 0.5122, 0.1794, 0.8531], ["La", 0.5068, 0.025, 0.7351], ["Ti", 0.4878, 0.4741, 0.8096], ["La", 0.621, 0.9033, 0.6758], ["La", 0.9314, 0.3058, 0.6707], ["O", 0.4957, 0.7545, 0.862], ["O", 0.3142, 0.5112, 0.7255], ["O", 0.4784, 0.8318, 0.7703], ["Ti", 0.9366, 0.0299, 0.873], ["N", 0.7495, 0.5533, 0.6867], ["Ti", 0.0206, 0.1842, 0.9433], ["O", 0.5015, 0.6793, 0.917], ["La", 0.6549, 0.0519, 0.8663], ["O", 0.4035, 0.8125, 0.7073], ["O", 0.9932, 0.1826, 0.9051], ["N", 0.0295, 0.1294, 0.7148], ["N", 0.8427, 0.0342, 0.8388], ["O", 0.1742, 0.3396, 0.9595], ["La", 0.0896, 0.1591, 0.8082], ["O", 0.8139, 0.2991, 0.8783], ["N", 0.3569, 0.7347, 0.6431], ["O", 0.8066, 0.6533, 0.84], ["La", 0.0543, 0.3821, 0.8658], ["N", 0.3374, 0.1016, 0.798], ["La", 0.5168, 0.2928, 0.6681], ["La", 0.8122, 0.3229, 0.9286], ["O", 0.9365, 0.4929, 0.8344], ["O", 0.5252, 0.089, 0.686], ["La", 0.2805, 0.2964, 0.7362], ["La", 0.8322, 0.6853, 0.7902], ["Ti", 0.1994, 0.9288, 0.7809], ["O", 0.2145, 0.6309, 0.86], ["O", 0.9983, 0.0197, 0.9605], ["La", 0.3936, 0.0192, 0.9316], ["O", 0.0961, 0.3579, 0.8206], ["N", 0.3303, 0.1165, 0.6431], ["O", 0.0246, 0.9188, 0.7784], ["O", 0.5284, 0.5075, 0.6427], ["La", 0.7088, 0.4103, 0.8522], ["La", 0.956, 0.4036, 0.7906], ["La", 0.1871, 0.6504, 0.7322], ["O", 0.6684, 0.503, 0.9012], ["La", 0.6759, 0.7037, 0.8728], ["O", 0.6158, 0.0789, 0.9141], ["La", 0.3113, 0.5283, 0.6711], ["Ti", 0.8821, 0.1365, 0.7341], ["N", 0.6772, 0.0027, 0.6275], ["Ti", 0.1541, 0.6704, 0.9384], ["N", 0.652, 0.1844, 0.7812], ["O", 0.3112, 0.6419, 0.9614], ["O", 0.0952, 0.8658, 0.6839], ["N", 0.5057, 0.2731, 0.7429]]}, "structure_after_r2scan": {"lattice_angstrom": [[9.567, 5.524, 0.0], [-9.567, 5.524, 0.0], [0.0, 0.0, 46.782]], "sites_fractional": [["Ga", 0.9752, 0.4798, 0.6007], ["Ga", 0.176, 0.8306, 0.5938], ["Ga", 0.008, 0.0052, 0.5911], ["Ga", 0.1606, 0.335, 0.6052], ["Ga", 0.3329, 0.6752, 0.6033], ["Ga", 0.3434, 0.1628, 0.6039], ["Ga", 0.5045, 0.5056, 0.6026], ["Ga", 0.6675, 0.8518, 0.6], ["Ga", 0.5209, 0.9973, 0.6012], ["Ga", 0.6921, 0.3453, 0.6014], ["Ga", 0.8289, 0.673, 0.5971], ["Ga", 0.818, 0.1544, 0.602], ["N", 0.1546, 0.6526, 0.587], ["N", 0.3445, 0.9982, 0.5869], ["N", 0.1778, 0.1728, 0.588], ["N", 0.3322, 0.5013, 0.5896], ["N", 0.4955, 0.828, 0.5839], ["N", 0.5098, 0.3373, 0.5897], ["N", 0.6631, 0.6771, 0.5865], ["N", 0.8417, 0.0021, 0.5842], ["N", 0.667, 0.1729, 0.5848], ["N", 0.8343, 0.5134, 0.583], ["N", 0.0083, 0.8366, 0.5856], ["N", 0.9927, 0.3232, 0.587], ["Ga", 0.1649, 0.6618, 0.5446], ["Ga", 0.3376, 0.0022, 0.5446], ["Ga", 0.1717, 0.1718, 0.5448], ["Ga", 0.3334, 0.5007, 0.5467], ["Ga", 0.4987, 0.8325, 0.5438], ["Ga", 0.5032, 0.3348, 0.5465], ["Ga", 0.6642, 0.6679, 0.5448], ["Ga", 0.8319, 0.0005, 0.5431], ["Ga", 0.6666, 0.1678, 0.5442], ["Ga", 0.8333, 0.5005, 0.5431], ["Ga", 0.0, 0.8317, 0.5427], ["Ga", 0.999, 0.3311, 0.5455], ["N", 0.0, 0.5, 0.5306], ["N", 0.1667, 0.8333, 0.5306], ["N", 0.0, 0.0, 0.5306], ["N", 0.1667, 0.3333, 0.5306], ["N", 0.3333, 0.6667, 0.5306], ["N", 0.3333, 0.1667, 0.5306], ["N", 0.5, 0.5, 0.5306], ["N", 0.6667, 0.8333, 0.5306], ["N", 0.5, 0.0, 0.5306], ["N", 0.6667, 0.3333, 0.5306], ["N", 0.8333, 0.6667, 0.5306], ["N", 0.8333, 0.1667, 0.5306], ["Ga", 0.0, 0.5, 0.4887], ["Ga", 0.1667, 0.8333, 0.4887], ["Ga", 0.0, 0.0, 0.4887], ["Ga", 0.1667, 0.3333, 0.4887], ["Ga", 0.3333, 0.6667, 0.4887], ["Ga", 0.3333, 0.1667, 0.4887], ["Ga", 0.5, 0.5, 0.4887], ["Ga", 0.6667, 0.8333, 0.4887], ["Ga", 0.5, 0.0, 0.4887], ["Ga", 0.6667, 0.3333, 0.4887], ["Ga", 0.8333, 0.6667, 0.4887], ["Ga", 0.8333, 0.1667, 0.4887], ["N", 0.1667, 0.6667, 0.475], ["N", 0.3333, 1.0, 0.475], ["N", 0.1667, 0.1667, 0.475], ["N", 0.3333, 0.5, 0.475], ["N", 0.5, 0.8333, 0.475], ["N", 0.5, 0.3333, 0.475], ["N", 0.6667, 0.6667, 0.475], ["N", 0.8333, 1.0, 0.475], ["N", 0.6667, 0.1667, 0.475], ["N", 0.8333, 0.5, 0.475], ["N", 0.0, 0.8333, 0.475], ["N", 1.0, 0.3333, 0.475], ["Ga", 0.1667, 0.6667, 0.4332], ["Ga", 0.3333, 1.0, 0.4332], ["Ga", 0.1667, 0.1667, 0.4332], ["Ga", 0.3333, 0.5, 0.4332], ["Ga", 0.5, 0.8333, 0.4332], ["Ga", 0.5, 0.3333, 0.4332], ["Ga", 0.6667, 0.6667, 0.4332], ["Ga", 0.8333, 1.0, 0.4332], ["Ga", 0.6667, 0.1667, 0.4332], ["Ga", 0.8333, 0.5, 0.4332], ["Ga", 0.0, 0.8333, 0.4332], ["Ga", 1.0, 0.3333, 0.4332], ["N", 0.0, 0.5, 0.4195], ["N", 0.1667, 0.8333, 0.4195], ["N", 0.0, 0.0, 0.4195], ["N", 0.1667, 0.3333, 0.4195], ["N", 0.3333, 0.6667, 0.4195], ["N", 0.3333, 0.1667, 0.4195], ["N", 0.5, 0.5, 0.4195], ["N", 0.6667, 0.8333, 0.4195], ["N", 0.5, 0.0, 0.4195], ["N", 0.6667, 0.3333, 0.4195], ["N", 0.8333, 0.6667, 0.4195], ["N", 0.8333, 0.1667, 0.4195], ["Ga", 0.0, 0.5, 0.3777], ["Ga", 0.1667, 0.8333, 0.3777], ["Ga", 0.0, 0.0, 0.3777], ["Ga", 0.1667, 0.3333, 0.3777], ["Ga", 0.3333, 0.6667, 0.3777], ["Ga", 0.3333, 0.1667, 0.3777], ["Ga", 0.5, 0.5, 0.3777], ["Ga", 0.6667, 0.8333, 0.3777], ["Ga", 0.5, 0.0, 0.3777], ["Ga", 0.6667, 0.3333, 0.3777], ["Ga", 0.8333, 0.6667, 0.3777], ["Ga", 0.8333, 0.1667, 0.3777], ["N", 0.1667, 0.6667, 0.364], ["N", 0.3333, 1.0, 0.364], ["N", 0.1667, 0.1667, 0.364], ["N", 0.3333, 0.5, 0.364], ["N", 0.5, 0.8333, 0.364], ["N", 0.5, 0.3333, 0.364], ["N", 0.6667, 0.6667, 0.364], ["N", 0.8333, 1.0, 0.364], ["N", 0.6667, 0.1667, 0.364], ["N", 0.8333, 0.5, 0.364], ["N", 0.0, 0.8333, 0.364], ["N", 1.0, 0.3333, 0.364], ["H", 0.3333, 1.0, 0.3422], ["H", 0.1667, 0.1667, 0.3422], ["H", 0.3333, 0.5, 0.3422], ["H", 0.5, 0.8333, 0.3422], ["H", 0.6667, 0.6667, 0.3422], ["H", 0.6667, 0.1667, 0.3422], ["H", 0.8333, 0.5, 0.3422], ["H", 0.0, 0.8333, 0.3422], ["H", 1.0, 0.3333, 0.3422], ["Ga", 0.9997, 0.5001, 0.9986], ["Ga", 0.1646, 0.8304, 0.9969], ["Ga", 0.9994, 0.9977, 0.9993], ["Ga", 0.1665, 0.3375, 0.9992], ["Ga", 0.3288, 0.6627, 0.0004], ["Ga", 0.333, 0.168, 0.0063], ["Ga", 0.4936, 0.4957, 0.9991], ["Ga", 0.6659, 0.8278, 0.0093], ["Ga", 0.5004, 0.0015, 0.0002], ["Ga", 0.6664, 0.3351, 0.9968], ["Ga", 0.8262, 0.6623, 0.9971], ["Ga", 0.8337, 0.1678, 0.9979], ["N", 0.1661, 0.6676, 0.0136], ["N", 0.3299, 0.9983, 0.0134], ["N", 0.1644, 0.1675, 0.0134], ["N", 0.3309, 0.4986, 0.0145], ["N", 0.4977, 0.8302, 0.0141], ["N", 0.5003, 0.3333, 0.0142], ["N", 0.6608, 0.6589, 0.0151], ["N", 0.8334, 0.9989, 0.0138], ["N", 0.6679, 0.1688, 0.013], ["N", 0.8334, 0.5006, 0.0128], ["N", 0.9975, 0.8309, 0.0122], ["N", 0.9993, 0.3332, 0.0134], ["Ga", 0.1655, 0.6663, 0.0549], ["Ga", 0.332, 0.9979, 0.0557], ["Ga", 0.1653, 0.1674, 0.0558], ["Ga", 0.333, 0.4996, 0.0555], ["Ga", 0.4974, 0.8326, 0.0564], ["Ga", 0.5023, 0.3348, 0.0558], ["Ga", 0.6665, 0.6631, 0.0565], ["Ga", 0.8357, 0.0028, 0.0561], ["Ga", 0.6679, 0.1685, 0.0545], ["Ga", 0.8338, 0.5001, 0.0543], ["Ga", 0.9995, 0.832, 0.0542], ["Ga", 0.9999, 0.3342, 0.0548], ["N", 0.0, 0.5, 0.0692], ["N", 0.1667, 0.8333, 0.0692], ["N", 0.0, 0.0, 0.0692], ["N", 0.1667, 0.3333, 0.0692], ["N", 0.3333, 0.6667, 0.0692], ["N", 0.3333, 0.1667, 0.0692], ["N", 0.5, 0.5, 0.0692], ["N", 0.6667, 0.8333, 0.0692], ["N", 0.5, 0.0, 0.0692], ["N", 0.6667, 0.3333, 0.0692], ["N", 0.8333, 0.6667, 0.0692], ["N", 0.8333, 0.1667, 0.0692], ["Ga", 0.0, 0.5, 0.111], ["Ga", 0.1667, 0.8333, 0.111], ["Ga", 0.0, 0.0, 0.111], ["Ga", 0.1667, 0.3333, 0.111], ["Ga", 0.3333, 0.6667, 0.111], ["Ga", 0.3333, 0.1667, 0.111], ["Ga", 0.5, 0.5, 0.111], ["Ga", 0.6667, 0.8333, 0.111], ["Ga", 0.5, 0.0, 0.111], ["Ga", 0.6667, 0.3333, 0.111], ["Ga", 0.8333, 0.6667, 0.111], ["Ga", 0.8333, 0.1667, 0.111], ["N", 0.1667, 0.6667, 0.1247], ["N", 0.3333, 1.0, 0.1247], ["N", 0.1667, 0.1667, 0.1247], ["N", 0.3333, 0.5, 0.1247], ["N", 0.5, 0.8333, 0.1247], ["N", 0.5, 0.3333, 0.1247], ["N", 0.6667, 0.6667, 0.1247], ["N", 0.8333, 1.0, 0.1247], ["N", 0.6667, 0.1667, 0.1247], ["N", 0.8333, 0.5, 0.1247], ["N", 0.0, 0.8333, 0.1247], ["N", 1.0, 0.3333, 0.1247], ["Ga", 0.1667, 0.6667, 0.1666], ["Ga", 0.3333, 1.0, 0.1666], ["Ga", 0.1667, 0.1667, 0.1666], ["Ga", 0.3333, 0.5, 0.1666], ["Ga", 0.5, 0.8333, 0.1666], ["Ga", 0.5, 0.3333, 0.1666], ["Ga", 0.6667, 0.6667, 0.1666], ["Ga", 0.8333, 1.0, 0.1666], ["Ga", 0.6667, 0.1667, 0.1666], ["Ga", 0.8333, 0.5, 0.1666], ["Ga", 0.0, 0.8333, 0.1666], ["Ga", 1.0, 0.3333, 0.1666], ["N", 0.0, 0.5, 0.1802], ["N", 0.1667, 0.8333, 0.1802], ["N", 0.0, 0.0, 0.1802], ["N", 0.1667, 0.3333, 0.1802], ["N", 0.3333, 0.6667, 0.1802], ["N", 0.3333, 0.1667, 0.1802], ["N", 0.5, 0.5, 0.1802], ["N", 0.6667, 0.8333, 0.1802], ["N", 0.5, 0.0, 0.1802], ["N", 0.6667, 0.3333, 0.1802], ["N", 0.8333, 0.6667, 0.1802], ["N", 0.8333, 0.1667, 0.1802], ["Ga", 0.0, 0.5, 0.2221], ["Ga", 0.1667, 0.8333, 0.2221], ["Ga", 0.0, 0.0, 0.2221], ["Ga", 0.1667, 0.3333, 0.2221], ["Ga", 0.3333, 0.6667, 0.2221], ["Ga", 0.3333, 0.1667, 0.2221], ["Ga", 0.5, 0.5, 0.2221], ["Ga", 0.6667, 0.8333, 0.2221], ["Ga", 0.5, 0.0, 0.2221], ["Ga", 0.6667, 0.3333, 0.2221], ["Ga", 0.8333, 0.6667, 0.2221], ["Ga", 0.8333, 0.1667, 0.2221], ["N", 0.1667, 0.6667, 0.2358], ["N", 0.3333, 1.0, 0.2358], ["N", 0.1667, 0.1667, 0.2358], ["N", 0.3333, 0.5, 0.2358], ["N", 0.5, 0.8333, 0.2358], ["N", 0.5, 0.3333, 0.2358], ["N", 0.6667, 0.6667, 0.2358], ["N", 0.8333, 1.0, 0.2358], ["N", 0.6667, 0.1667, 0.2358], ["N", 0.8333, 0.5, 0.2358], ["N", 0.0, 0.8333, 0.2358], ["N", 1.0, 0.3333, 0.2358], ["H", 0.3333, 1.0, 0.2576], ["H", 0.1667, 0.1667, 0.2576], ["H", 0.3333, 0.5, 0.2576], ["H", 0.5, 0.8333, 0.2576], ["H", 0.6667, 0.6667, 0.2576], ["H", 0.6667, 0.1667, 0.2576], ["H", 0.8333, 0.5, 0.2576], ["H", 0.0, 0.8333, 0.2576], ["H", 1.0, 0.3333, 0.2576], ["O", 0.5597, 0.6899, 0.6864], ["O", 0.636, 0.4436, 0.8002], ["N", 0.9602, 0.8775, 0.882], ["La", 0.1435, 0.1319, 0.6664], ["O", 0.4979, 0.4863, 0.8482], ["O", 0.4993, 0.9655, 0.8283], ["La", 0.753, 0.4529, 0.7321], ["O", 0.2726, 0.4739, 0.9005], ["O", 0.0343, 0.6475, 0.9097], ["La", 0.6341, 0.9137, 0.9381], ["Ti", 0.3748, 0.028, 0.8348], ["La", 0.5492, 0.7128, 0.7415], ["O", 0.3391, 0.3049, 0.6896], ["O", 0.3198, 0.7693, 0.9127], ["La", 0.6996, 0.0097, 0.7933], ["O", 0.844, 0.2793, 0.7217], ["O", 0.7522, 0.6875, 0.7458], ["O", 0.0146, 0.5057, 0.9593], ["O", 0.9374, 0.1802, 0.7751], ["La", 0.328, 0.9154, 0.6691], ["O", 0.934, 0.5806, 0.762], ["O", 0.8295, 0.7036, 0.6353], ["N", 0.6594, 0.3536, 0.9573], ["O", 0.7612, 0.9406, 0.8977], ["N", 0.8507, 0.1563, 0.9581], ["Ti", 0.362, 0.6705, 0.8871], ["La", 0.0696, 0.748, 0.8588], ["N", 0.4718, 0.4801, 0.9594], ["La", 0.3488, 0.2769, 0.879], ["O", 0.588, 0.6782, 0.7976], ["N", 0.7376, 0.9725, 0.7328], ["N", 0.0849, 0.5441, 0.6873], ["O", 0.1916, 0.5807, 0.7774], ["O", 0.2653, 0.9078, 0.7489], ["Ti", 0.6955, 0.6623, 0.6657], ["N", 0.21, 0.8432, 0.8153], ["La", 0.3442, 0.7176, 0.8122], ["Ti", 0.3592, 0.5247, 0.9391], ["La", 0.9779, 0.6498, 0.6623], ["La", 0.9677, 0.8165, 0.93], ["N", 0.7806, 0.6654, 0.9587], ["N", 0.1655, 0.8214, 0.9565], ["N", 0.8369, 0.3898, 0.6332], ["O", 0.3499, 0.3846, 0.7892], ["O", 0.4909, 0.9761, 0.9627], ["N", 0.1297, 0.32, 0.6452], ["Ti", 0.6413, 0.4989, 0.9414], ["Ti", 0.5274, 0.2566, 0.7831], ["O", 0.2846, 0.97, 0.8701], ["O", 0.82, 0.862, 0.6768], ["La", 0.9338, 0.8819, 0.7198], ["O", 0.331, 0.1896, 0.9206], ["O", 0.1321, 0.1765, 0.8587], ["O", 0.5073, 0.2054, 0.8528], ["La", 0.5138, 0.0421, 0.7364], ["Ti", 0.504, 0.4979, 0.8092], ["La", 0.6464, 0.9283, 0.6786], ["La", 0.9393, 0.3217, 0.6724], ["O", 0.5066, 0.77, 0.863], ["O", 0.3267, 0.5281, 0.7251], ["O", 0.4885, 0.8475, 0.7711], ["Ti", 0.9495, 0.0353, 0.8747], ["N", 0.7509, 0.5578, 0.6865], ["Ti", 0.0186, 0.1775, 0.9436], ["O", 0.5051, 0.6724, 0.9174], ["La", 0.6637, 0.0516, 0.8666], ["O", 0.4158, 0.8258, 0.7071], ["O", 0.0026, 0.1904, 0.9058], ["N", 0.0405, 0.1454, 0.7153], ["N", 0.8516, 0.0337, 0.8406], ["O", 0.1692, 0.3371, 0.9594], ["La", 0.0981, 0.1635, 0.8095], ["O", 0.8156, 0.3002, 0.8786], ["N", 0.3342, 0.7432, 0.6404], ["O", 0.8196, 0.6643, 0.8408], ["La", 0.0561, 0.3847, 0.8656], ["N", 0.339, 0.1156, 0.8001], ["La", 0.5265, 0.3044, 0.669], ["La", 0.8097, 0.3172, 0.9283], ["O", 0.9438, 0.4969, 0.8343], ["O", 0.5446, 0.1092, 0.6866], ["La", 0.29, 0.3113, 0.7371], ["La", 0.8464, 0.7001, 0.7914], ["Ti", 0.2086, 0.9432, 0.7834], ["O", 0.2238, 0.6287, 0.8601], ["O", 0.0126, 0.018, 0.9597], ["La", 0.3755, 0.0157, 0.9232], ["O", 0.1018, 0.3623, 0.821], ["N", 0.3366, 0.1236, 0.6432], ["O", 0.0337, 0.9338, 0.7791], ["O", 0.5345, 0.5199, 0.6423], ["La", 0.7192, 0.4205, 0.8526], ["La", 0.9668, 0.4139, 0.7906], ["La", 0.1968, 0.6668, 0.7336], ["O", 0.6757, 0.5097, 0.9018], ["La", 0.6884, 0.716, 0.873], ["O", 0.6104, 0.0781, 0.9127], ["La", 0.319, 0.5482, 0.672], ["Ti", 0.8941, 0.1511, 0.7355], ["N", 0.6749, 0.0002, 0.6278], ["Ti", 0.1535, 0.6676, 0.939], ["N", 0.6549, 0.1936, 0.782], ["O", 0.3114, 0.636, 0.961], ["O", 0.1032, 0.8727, 0.6857], ["N", 0.5071, 0.2801, 0.7442]]}, "definitions": "The barrier for holes is the channel's valence edge less the insulator's, and that for electrons is the insulator's conduction edge less the channel's. By our own rule, the glass's valence edge passes over one filled level for every 20 anions, which in oxides usually puts it 0.2 to 0.7 eV under the highest, and with nitrogen can put it further. Its conduction edge passes over up to as many empty levels that are spread over fewer than ten atoms.", "run_times": ["r²SCAN and HSE06 on the channel's crystal (4 atoms): 11 s on 16 vCPUs (Intel Xeon).", "melt, quench and vibrations of the glass with PET-MAD, 6 runs (97 atoms): 1,618 to 2,582 s each on 4 vCPUs (AMD EPYC).", "r²SCAN relaxation of the glass in the DFT code, 6 runs (97 atoms): 433 to 887 s each on 16 vCPUs (AMD EPYC, Intel Xeon).", "levels of the glass in the DFT code, once with HSE06 and twice with dielectric-dependent PBE0, 6 runs (97 atoms): 292 to 486 s each on 16 vCPUs (AMD EPYC, Intel Xeon).", "melt and quench of the insulator on the channel with PET-MAD, 10 runs (273 atoms): 710 to 1,673 s each on 16 vCPUs (AMD EPYC, Intel Xeon).", "r²SCAN relaxation of the stack in the DFT code, 10 runs (363 atoms): 516 to 1,423 s each on 16 vCPUs (AMD EPYC, Intel Xeon)."]}